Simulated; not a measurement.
{"formula": "Pd6Ag5Al", "space_group": "Cmmm", "property": "electric field gradients and quadrupole couplings", "method": {"name": "r²SCAN", "program": "our DFT code", "known_error": "In our tests on 74 crystals, 83 quadrupole couplings of various elements lay typically 10% from the measured ones, and within 25% four times in five, though small ones can be far off."}, "notes": ["The gradients are for atoms at rest. Vzz is the tensor's principal value of largest size. A coupling is the size of eQVzz/h, for the isotope's tabulated quadrupole moment Q (Stone, IAEA, INDC(NDS)-0833, 2021). A site's number counts its element's sites in the structure's order."], "caution": "Some of these results are doubtful; see the notes after them.", "values": {"sites": {"Pd1": {"Vzz_1e21_V_per_m2": -2.92, "asymmetry": 0.66, "isotope": "105Pd", "quadrupole_coupling_size_MHz": 46.5, "highest_NQR_line_MHz": 13.0}, "Pd2": {"Vzz_1e21_V_per_m2": 4.02, "asymmetry": 0.04, "isotope": "105Pd", "quadrupole_coupling_size_MHz": 64.1, "highest_NQR_line_MHz": 19.2}, "Ag1": {"Vzz_1e21_V_per_m2": 1.93, "asymmetry": 0.49}, "Ag2": {"Vzz_1e21_V_per_m2": 1.14, "asymmetry": 0.86}, "Ag3": {"Vzz_1e21_V_per_m2": -0.78, "asymmetry": 0.99}, "Al": {"Vzz_1e21_V_per_m2": 0.43, "asymmetry": 0.67, "Vzz_axis": "along a", "isotope": "27Al", "quadrupole_coupling_size_MHz": 1.53, "highest_NQR_line_MHz": 0.428}}}, "structure": {"cell": {"a": 4.44, "b": 13.343, "c": 6.389}, "sites": [["Pd", "4k", 0, 0, 0.2715], ["Pd", "8n", 0, 0.3445, 0.261], ["Ag", "2b", 0.5, 0, 0], ["Ag", "4i", 0, 0.1699, 0], ["Ag", "4j", 0, 0.1744, 0.5], ["Al", "2c", 0.5, 0, 0.5]], "relaxed_in": "r²SCAN", "starting_structure": "a calculated one from the Alexandria database"}, "ground_state": {"method": "r²SCAN", "program": "our DFT code", "energy_above_hull_meV_per_atom": 22, "magnetic_order": "none"}, "notes_on_the_results": {"notes": ["At Al, a coarser mesh of k-points changes the gradient by 5%.", "By Löwdin's projections, Al's p orbital along the axis of Vzz holds 0.70 electrons, and the two across it 0.72 each on average. These counts move charge from anions to cations, so they compare only between sites with like neighbours, and to about 0.03 electron. In our tests an imbalance of under 0.2 electron followed the gradient poorly.", "The gradient at Pd1 and Pd2 is what is left of large parts that cancel. In our repeats of gradients over 0.3 × 10²¹ V/m² that passed our other checks, our DFT code's and VASP's sizes differed by over a quarter at 3 of 36 sites of Pd and 12 of 55 of Pt.", "At Pd1, Pd2, Ag1, Ag2 and Ag3, a coarser mesh of k-points may change the gradient by up to a quarter, or by 0.04 × 10²¹ V/m² where it is small.", "Where the asymmetry is near 1, Vzz's sign and axis say little."]}, "run_times": {"this_property": ["Our DFT code, r²SCAN single point with electric field gradients, 2 runs (12 atoms): 12 s (960 k-points) and 16 s (480 k-points) on 16 vCPUs.", "Our DFT code, r²SCAN single point (12 atoms, 480 k-points): 16 s on 16 vCPUs (Intel Xeon).", "Together these used 12 vCPU-minutes."]}}